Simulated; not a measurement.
{"formula": "AgIn(SeO3)2", "space_group": "Pnma", "property": "spin–orbit splittings at the band edges", "method": {"name": "r²SCAN with spin–orbit coupling", "program": "dft", "known_error": "In our tests on 11 semiconductors with no atom heavier than tellurium, r²SCAN's split-off energies were typically 5% under the measured ones (in Carrier and Wei, arXiv:cond-mat/0403409), while its gaps are usually too narrow, and its spin splittings have had only one test against measurement (Sakano et al., arXiv:1205.3005)."}, "notes": ["The bands, and so the gap, were made self-consistent with spin–orbit coupling, with no atom moved.", "The crystal has an inversion, which with time reversal keeps every level twofold, so no band's spins are split.", "The remaining notes are on the crystal's structure and ground state.", "r²SCAN puts Cu's and Ag's filled d levels too high, so such a compound's gap is typically 0.8 to 1.5 eV too narrow, and can close."], "structure": {"cell": {"a": 12.903, "b": 5.511, "c": 8.204}, "sites": [["Ag", "4c", 0.1185, 0.25, 0.0138], ["In", "4c", 0.4014, 0.25, 0.1934], ["Se", "4c", 0.2106, 0.25, 0.4878], ["Se", "4c", 0.4318, 0.25, 0.7826], ["O", "4c", 0.3379, 0.25, 0.4346], ["O", "4c", 0.4866, 0.25, 0.9707], ["O", "8d", 0.0036, 0.5146, 0.1927], ["O", "8d", 0.2159, 0.0069, 0.6168]], "relaxed_in": "r²SCAN", "starting_structure": "a guess, made by putting other elements into another crystal's structure, and relaxing or resizing it with learned potentials"}, "values": {"r²SCAN_gap_without_the_coupling_eV": 3.43, "r²SCAN_gap_with_the_coupling_eV": 3.35, "valence_top_at": "Γ", "conduction_bottom_at": "Γ", "valence_spin_splitting_meV": 0, "valence_spin_splitting_coefficient_α_eV_Å": 0, "conduction_spin_splitting_meV": 0, "conduction_spin_splitting_coefficient_α_eV_Å": 0}, "ground_state": {"method": "r²SCAN", "program": "dft", "energy_above_hull_meV_per_atom": 0, "magnetic_order": "none"}, "notes_on_the_results": {"notes": ["Without the coupling, neither edge is a threefold level that lies clear of the other bands, so no split-off energy is given."]}, "run_times": {"this_property": ["r²SCAN+SOC single point with band energies (40 atoms, 16 k-points, with a search for the band edges over many further k-points): 44 s on 16 vCPUs (AMD EPYC)."]}}